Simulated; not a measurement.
{"series": "Knocking Si, kicked with any ligands of its own, off Si(100)-(2×1), with one H on each dimer atom, along the normal, after a modification (6 in the cell, or 5.1 per nm²)", "what_changes": "the modifier, and with it the site", "about": "These values are gathered from the members' own records, and the series may have further members that aren't given here. A pair of members is compared in the methods that have both. The methods disagree on it if two put it in opposite orders, each by more than any stated margin, and it's otherwise too close to tell if one is within that margin. Signs are counted likewise. A percentage is null where the mean size is within the margin. Agreement between methods doesn't show that they're right.", "quantities": [{"quantity": "the least kick that takes it off, in eV", "methods_and_checks": ["Molecular dynamics in r²SCAN in VASP, on few k-points, with each threshold found to within 3%. Where surfaces are compared, each has one site, chosen for its few bonds to the host, and beside a foreign atom if any is. It needn't be the easiest site. A group's atoms all get the same velocity, and the threshold for a recoil of just one of them could be quite different. A sample was searched again in other functionals. Three thresholds in r²SCAN were checked against electron-beam damage. A threshold's largest part is the energy to free an atom, which was checked by 24 elements' cohesive energies, without zero-point or spin–orbit terms. In r²SCAN those are a mean of 0.36 eV (6%) off, and the differences between elements 0.51 eV (25%), of which 94% have the right sign. The three thresholds meet the marks that were set beforehand, but those differences miss theirs, of 20%, so a comparison between elemental solids is rough."], "members": [{"member": "H replaced by Br: SiBr from atom 64, with 3 bonds to Si", "note": "A weaker kick tears the group apart, so this doesn't show how strongly its leading atom is held. Its own record lists doubts.", "r²SCAN": 17.1}, {"member": "H replaced by Cl: SiCl from atom 66, with 3 bonds to Si", "note": "After a weaker kick it comes back while moving fast sideways, and might then bounce off.", "r²SCAN": 9.3}, {"member": "H replaced by F: SiF from atom 48, with 3 bonds to Si", "note": "After a weaker kick it comes back while moving fast sideways, and might then bounce off.", "r²SCAN": 8.27}, {"member": "H replaced by I: SiI from atom 67, with 3 bonds to Si", "note": "Si leaves. A weaker kick tears the group apart, so this doesn't show how strongly its leading atom is held. Its own record lists doubts.", "r²SCAN": 27.4}, {"member": "added HCl: SiCl₃ from atom 79, with 1 bond to Si", "r²SCAN": 4.33}, {"member": "added HF: SiF₃ from atom 86, with 1 bond to Si", "r²SCAN": 5.25, "PBEsol": 5.18, "RPBE": 4.18}]}, {"quantity": "the frozen removal energy, in eV", "methods_and_checks": ["In VASP, on few k-points. The energy to take the kicked atoms far away with every atom frozen, theirs and the slab's, as single points on the r²SCAN structure. The slab and the free atoms are each neutral, and each the lowest that a few starting spins led to. The other methods start from r²SCAN's electronic states, and only rVV10 has long-range dispersion. Nothing relaxes, so it's more than a desorption energy. It can't be measured."], "members": [{"member": "H replaced by Br: SiBr from atom 64, with 3 bonds to Si", "note": "Its own record lists doubts.", "r²SCAN": 6.23, "r²SCAN+rVV10": 6.52, "PBEsol": 6.17, "RPBE": 5.35, "HSE06": 6.27}, {"member": "H replaced by Cl: SiCl from atom 66, with 3 bonds to Si", "r²SCAN": 6.25, "r²SCAN+rVV10": 6.51, "PBEsol": 6.19, "RPBE": 5.43, "HSE06": 6.3}, {"member": "H replaced by F: SiF from atom 48, with 3 bonds to Si", "r²SCAN": 6.33, "r²SCAN+rVV10": 6.5, "PBEsol": 6.31, "RPBE": 5.61, "HSE06": 6.4}, {"member": "H replaced by I: SiI from atom 67, with 3 bonds to Si", "note": "Its own record lists doubts.", "r²SCAN": 6.1, "r²SCAN+rVV10": 6.45, "PBEsol": 6.12, "RPBE": 5.14, "HSE06": 6.14}, {"member": "added HCl: SiCl₃ from atom 79, with 1 bond to Si", "r²SCAN": 2.93, "r²SCAN+rVV10": 3.27, "PBEsol": 3.01, "RPBE": 2.35, "HSE06": 2.85}, {"member": "added HF: SiF₃ from atom 86, with 1 bond to Si", "r²SCAN": 3.24, "r²SCAN+rVV10": 3.45, "PBEsol": 3.32, "RPBE": 2.82, "HSE06": 3.21}], "agreement": {"margin": 0.1, "all methods": {"on_each_member's_sign": {"agree": 6, "disagree": 0}, "on_each_pair's_order": {"agree": 9, "disagree": 0, "too_close_to_tell": 6}}, "r²SCAN+rVV10 against r²SCAN": {"on_each_member's_sign": {"agree": 6, "disagree": 0}, "on_each_pair's_order": {"agree": 9, "disagree": 0, "too_close_to_tell": 6}, "mean_difference": 0.27, "mean_absolute_difference_as_percent_of_the_mean_size": 5.2, "mean_absolute_difference_in_changes_between_members_as_percent_of_their_mean_size": 5.0}, "PBEsol against r²SCAN": {"on_each_member's_sign": {"agree": 6, "disagree": 0}, "on_each_pair's_order": {"agree": 10, "disagree": 0, "too_close_to_tell": 5}, "mean_difference": 0.00667, "mean_absolute_difference_as_percent_of_the_mean_size": 1.0, "mean_absolute_difference_in_changes_between_members_as_percent_of_their_mean_size": 4.4}, "RPBE against r²SCAN": {"on_each_member's_sign": {"agree": 6, "disagree": 0}, "on_each_pair's_order": {"agree": 12, "disagree": 0, "too_close_to_tell": 3}, "mean_difference": -0.73, "mean_absolute_difference_as_percent_of_the_mean_size": 14.1, "mean_absolute_difference_in_changes_between_members_as_percent_of_their_mean_size": 14.1}, "HSE06 against r²SCAN": {"on_each_member's_sign": {"agree": 6, "disagree": 0}, "on_each_pair's_order": {"agree": 12, "disagree": 0, "too_close_to_tell": 3}, "mean_difference": 0.015, "mean_absolute_difference_as_percent_of_the_mean_size": 1.0, "mean_absolute_difference_in_changes_between_members_as_percent_of_their_mean_size": 3.8}}}]}